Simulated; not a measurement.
{"formula": "CaCeY2N4", "space_group": "P2/m", "property": "effective masses", "method": {"name": "r²SCAN without spin–orbit coupling or phonons, as the bare bands' conductivity masses, averaged over each edge's carriers at 300 K", "program": "The DFT code and BoltzTraP2 26.3.1", "known_error": "We have no test on f bands, whose masses depend strongly on the functional."}, "notes": ["A carrier's mass is the harmonic mean over directions.", "The distance to the next band is the least at one k-point, among the states within 0.1 eV of the edge."], "caution": "Some of these results are doubtful; see the notes after them.", "values": {"electron_mass_mₑ": 0.53, "electron_masses_by_direction_mₑ": {"along b": 0.38, "at 2° from [101]": 0.4, "along [10−1]": 2.0}, "electron_density_of_states_mass_mₑ": 0.63, "effective_density_of_conduction_states_at_300_K_per_cm3": 1.3e+19, "conduction_bottom_at": "Γ", "distance_to_the_next_conduction_band_eV": 0.39, "hole_mass_mₑ": 0.82, "hole_masses_by_direction_mₑ": {"along b": 0.7, "at 9° from [101]": 0.83, "at 9° from [10−1]": 0.98}, "hole_density_of_states_mass_mₑ": 1.6, "effective_density_of_valence_states_at_300_K_per_cm3": 5e+19, "valence_top_at": "Γ", "distance_to_the_next_valence_band_eV": 0.0}, "structure": {"cell": {"a": 5.998, "b": 3.515, "c": 6.031, "beta": 108.41}, "sites": [["Ca", "1a", 0, 0, 0], ["Ce", "1e", 0.5, 0.5, 0], ["Y", "1f", 0, 0.5, 0.5], ["Y", "1g", 0.5, 0, 0.5], ["N", "2m", 0.2533, 0, 0.7438], ["N", "2n", 0.2696, 0.5, 0.254]], "relaxed_in": "r²SCAN", "starting_structure": "a calculated one from the Alexandria database"}, "ground_state": {"method": "r²SCAN", "program": "dft", "energy_above_hull_meV_per_atom": 32, "magnetic_order": "none"}, "notes_on_the_results": {"notes": ["The conduction band may be cerium's 4f, which r²SCAN misplaces.", "The remaining notes are on the crystal's structure and ground state.", "At its size, the gap in r²SCAN is typically 20 to 40% too narrow, by our tests, and can be under half the real one."]}, "run_times": {"this_property": ["r²SCAN single point with band energies (8 atoms, 200 k-points, bands at 126 k-points): 9 s on 4 vCPUs (AMD EPYC).", "r²SCAN single point with band energies, 4 runs (8 atoms, 200 k-points): from 4 s (bands at 320 k-points) to 14 s (bands at 261 k-points) on 16 vCPUs, summing to 33 s.", "BoltzTraP2, band interpolation and Boltzmann transport (8 atoms, 5 bands, 652 irreducible k-points): 10 s on 4 vCPUs (AMD EPYC).", "Together these used 10 vCPU-minutes."]}}